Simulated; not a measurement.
{"formula": "K3Sb", "space_group": "P6_3/mmc", "property": "lattice thermal conductivity", "of": {"temperature_K": 300}, "method": {"name": "harmonic phonons by finite displacements in r²SCAN+rVV10", "program": "Our DFT code for the forces and phonopy 4.13 for the interpolation, with our own scripts for the force constants and sums", "known_error": "In our tests of r²SCAN, 11 of 136 crystals with a measured structure had an imaginary mode, and in 7 crystals whose lowest mode was at 20i to 73i cm⁻¹, VASP's lay within 9 cm⁻¹ of it."}, "notes": ["The values leave out spin–orbit coupling.", "The remaining notes are on the crystal's structure and ground state.", "Without spin–orbit coupling, a narrow gap in r²SCAN+rVV10 of a compound of Sb, Te, Hg or Tl can be too wide as well as too narrow.", "With spin–orbit coupling a gap in r²SCAN+rVV10 is usually too narrow, so it needn't be nearer the real one than the gap without."], "caution": "Some of these results are doubtful; see the notes after them.", "values": {"conductivity_W_per_m_K": null}, "structure": {"cell": {"a": 6.029, "c": 10.675}, "sites": [["K", "2b", 0, 0, 0.25], ["K", "4f", "1/3", "2/3", 0.5832], ["Sb", "2c", "1/3", "2/3", 0.25]], "relaxed_in": "r²SCAN+rVV10", "starting_structure": "a measured one from the Crystallography Open Database"}, "ground_state": {"method": "r²SCAN+rVV10", "program": "our DFT code", "energy_above_hull_meV_per_atom": 0, "magnetic_order": "none"}, "notes_on_the_results": {"notes": ["No conductivity was calculated, since the Boltzmann equation needs every phonon to be real.", "There are imaginary modes at 1 of the 5 wavevectors that were calculated. The lowest calculated mode is 16i cm⁻¹ at K. It has 100% of its kinetic energy on K. K moves furthest. So the crystal would probably distort at 0 K, unless zero-point motion prevents it. Heat can make such a structure stable, which harmonic phonons can't show."]}, "run_times": {"this_property": ["Our DFT code, r²SCAN+rVV10 single point (8 atoms, 192 k-points): 16 s on 4 vCPUs (AMD EPYC).", "Our DFT code, r²SCAN+rVV10 single point, 20 runs: from 14 s (8 atoms, 192 k-points) to 56 s (24 atoms, 4×4×4 k-mesh) on 16 vCPUs (AMD EPYC), summing to 11 min.", "Our DFT code, r²SCAN DFPT permittivity and Born charges with their ground state (8 atoms, 75 k-points, 320-point k-mesh for the density and further k-points of its own for the field's response): 32 s on 16 vCPUs (AMD EPYC).", "phonopy, phonon spectrum and thermal properties from given force constants (8 atoms): 2 s on 4 vCPUs (AMD EPYC).", "phonopy, phonon density of states from given force constants (8 atoms): 2 s on 4 vCPUs (AMD EPYC).", "Together these used 3.0 vCPU-hours."]}}